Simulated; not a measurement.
{"formula": "TlAgHgS2", "space_group": "C2/m", "property": "effective masses", "method": {"name": "r²SCAN+rVV10 without spin–orbit coupling or phonons, as the bare bands' conductivity masses, averaged over each edge's carriers at 300 K", "program": "The DFT code and BoltzTraP2 26.3.1"}, "notes": ["A carrier's mass is the harmonic mean over directions.", "The distance to the next band is the least at one k-point, among the states within 0.1 eV of the edge.", "Spin–orbit coupling on its heavy atoms can change the masses markedly.", "Coordinates of k are in the reciprocal axes of the conventional cell.", "The remaining notes are on the crystal's structure and ground state.", "r²SCAN+rVV10 puts Cu's and Ag's filled d levels too high, so such a compound's gap is typically 0.6 to 1.1 eV too narrow, and can close."], "caution": "Some of these results are doubtful; see the notes after them.", "values": {"electron_mass_mₑ": 0.2, "electron_masses_by_direction_mₑ": {"along b": 0.13, "at 9° from the normal to the bc plane": 0.24, "at 9° from c": 0.38}, "electron_density_of_states_mass_mₑ": 0.34, "effective_density_of_conduction_states_at_300_K_per_cm3": 4.9e+18, "conduction_bottom_at": "near k = (0.74, 0, −0.06)", "distance_to_the_next_conduction_band_eV": 0.51, "hole_mass_mₑ": 0.56, "hole_masses_by_direction_mₑ": {"along b": 0.31, "at 2° from [10−1]": 0.56, "at 22° from the normal to the ab plane": 2.8}, "hole_density_of_states_mass_mₑ": 1.1, "effective_density_of_valence_states_at_300_K_per_cm3": 3.1e+19, "valence_top_at": "near k = (0, 0.11, 0.5)", "distance_to_the_next_valence_band_eV": 0.39}, "structure": {"cell": {"a": 15.798, "b": 4.132, "c": 7.636, "beta": 99.59}, "sites": [["Tl", "4i", 0.2394, 0, 0.1903], ["Ag", "4i", 0.1249, 0, 0.556], ["Hg", "4i", 0.5002, 0, 0.2178], ["S", "4i", 0.0894, 0, 0.8587], ["S", "4i", 0.352, 0, 0.6222]], "relaxed_in": "r²SCAN+rVV10", "starting_structure": "a calculated one from the Alexandria database"}, "ground_state": {"method": "r²SCAN+rVV10", "program": "dft", "energy_above_hull_meV_per_atom": 45, "magnetic_order": "none"}, "notes_on_the_results": {"notes": ["The gap of these bands, 0.55 eV, is well under HSE06's with spin–orbit coupling, 1.00, so a light band's mass is probably too light."], "on_the_method": {"known_error": "These bands' gap is far from HSE06's, which our tests don't cover, and a light band's mass can then be off by a factor of two or more."}}, "run_times": {"this_property": ["r²SCAN+rVV10 single point with band energies, 5 runs (10 atoms, 96 k-points): from 11 s (bands at 69 k-points) to 54 s (bands at 251 k-points) on 16 vCPUs (Intel Xeon), summing to 2.2 min.", "r²SCAN+rVV10 single point with band energies, 2 runs (10 atoms, 96 k-points): 17 s (bands at 2 k-points) and 19 s (bands at 10 k-points) on 4 vCPUs (Intel Xeon).", "BoltzTraP2, band interpolation and Boltzmann transport (10 atoms, 3 bands, 531 irreducible k-points): 28 s on 4 vCPUs (AMD EPYC).", "Together these used 39 vCPU-minutes."]}}